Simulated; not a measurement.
{"film": "amorphous In–Ga–Zn oxide (In:Ga:Zn = 3:2:1)", "defect": "an oxygen vacancy", "method": "Plane-wave PAW DFT in VASP 6.6.1, with the potentials In_d, Ga_d_GW, Zn, O and H, at 450 eV, in a periodic amorphous cell of about 72 metal atoms, made self-consistent at the one k-point (¼, ¼, ¼). Each run begins with a rough one in PBEsol, which in a charged cell gives a BRMIX warning, as it starts from neutral atoms. Every run is a single point at a structure that r²SCAN relaxed in our DFT code, in a cell that a learned potential had quenched. A defect's structure is a minimum from a search about one site. It needn't be the lowest there, nor its charge the stable one. The cell has one defect for about 100 O, and a uniform background cancels any charge. Its O are matched to the perfect film's by the least movement, which also names any vacant site, and a distance from the defect is from the nearest of that site and its H. r²SCAN and LAK are meta-GGAs, and HSE06 is a screened hybrid. A quadrupole coupling, as NMR sees it, is C_Q = eQV_zz/h, where V_zz is the largest principal value in size of the electric field gradient at the nucleus, with the atoms at rest and no spin. η is that tensor's asymmetry, from 0 to 1, and near 1 the sign of C_Q means little. Q is 2.85783 for ²H, −25.58 for ¹⁷O, 772 for ¹¹⁵In, 107 for ⁷¹Ga and 122 for ⁶⁷Zn, in mb (Pyykkö, Mol. Phys. 116, 1328, 2018), the last good to 8%. The cores are frozen, so their polarisation is left out. The atoms described are any H, any hydroxyl's O, the nearest metal to any H on metal and, where electrons are trapped, the nearby metal or pair of metals whose spheres gain most s electrons in r²SCAN. Beside an H, those must also match the metals that hold the electrons in our DFT code. If that leaves no O or no metal, the most changed one is added, which is that within 4 Å whose 1s level the defect moves most, up or down. In, Ga and Zn count as bonded to O within 2.65, 2.35 and 2.5 Å, and to H within 2.45, 2.2 and 2.25, and H to O within 1.3.", "film's_making": "The film is modelled by 8 cubic, periodic and stoichiometric cells of 174 atoms, with no surface and no hydrogen of their own. A learned potential cooled each from a melt, at 10 K/ps from 1,900 to 700 K, at no pressure. r²SCAN relaxed the cells to zero pressure, though a cube keeps a shear stress of about 1 GPa, and aged them: it put a vacancy (neutral, and +2) or a proton at each O, or a hydride beside each metal atom, relaxed, undid that and relaxed again, and kept any form that was over 0.04 eV lower with no O–O or metal–metal bond. A wider search can still find lower ones. A sputtered or ALD film isn't made so, and its structure may differ.", "known_errors": "Against PySCF's r²SCAN with all electrons in 11 small molecules, the gradients at In, Ga and Zn were on average 10 to 12% too small with the usual potentials, and 2 to 4% with semicore ones, which free the next s and p shells. With either they were about 4% too small at O, and 3% too large at H. In four cells of amorphous InGaZnO₄, semicore potentials raised In's by 10%, Ga's by 9% and Zn's by 4%. No value here is corrected for that. In five defects' cells with the usual potentials, a cutoff of 600 eV or four k-points moved an element's in r²SCAN by under 1% on average. No larger cell was tried, and no second code has repeated a film.", "lab_check": "Against seven measured couplings of Zn, Ga and O in crystalline oxides and hydroxides, r²SCAN's median miss was 20%, which misses our bar of 15%, LAK's 20% and HSE06's 18%. r²SCAN's were 20 to 26% too small at three Ga, 43% at the one Zn, and up to 17% too large at three O. With semicore potentials, which we tried afterwards, its median miss was 18%. We found none at In or H, or in a film.", "series": "Quadrupole couplings: oxygen vacancies in amorphous In–Ga–Zn oxide (In:Ga:Zn = 3:2:1)", "cell": {"name": "cell 8, site 126", "atoms_with_no_defect": "In36 Ga24 Zn12 O102", "side_Å": 13.08, "film's_density_g/cm³": 6.15}, "charge": "0", "metals_about_the_vacant_site_in_the_perfect_film": "InGa2", "atoms_within_4_Å_of_the_defect_or_described_below,_by_their_numbers_in_this_cell,_xyz_in_Å": "the vacant site: 0.00 0.00 0.00; In 15: 0.92 -1.35 0.29; Ga 56: 0.14 0.57 -1.72; Ga 50: -1.77 0.27 1.85; O 147: -0.75 -1.37 2.06; O 135: -1.91 1.77 0.79; O 74: 2.02 -0.54 2.05; O 75: -1.20 -0.17 -2.77; Ga 36: 2.35 1.28 1.65; O 131: 0.83 2.19 2.12; O 151: 2.80 -1.17 -0.89; O 171: 2.71 1.79 -0.05; O 118: 0.03 2.29 -2.45; O 80: 1.63 0.39 -3.02; O 97: 0.99 -3.38 -0.72; O 93: -3.41 -0.41 1.32; O 99: -1.32 -2.80 -2.23; In 27: 0.68 -0.84 3.68; In 19: 3.31 0.83 -1.83; O 170: -1.35 0.87 3.53; In 11: -3.73 1.34 -0.20; O 120: 1.01 -3.26 2.02", "nuclei": [{"nucleus": "¹⁷O of atom 135", "is": "the most changed O within 4 Å", "neighbours_(and_how_many_O_each_metal_has)": "Ga at 1.84 Å (4 O), In at 2.11 Å (6 O), In at 2.14 Å (5 O)", "from_the_defect_Å": 2.73, "in_the_perfect_film": "Ga at 1.88 Å (5 O), In at 2.08 Å (5 O), In at 2.10 Å (6 O)", "moved_from_there_Å": 0.21, "in_the_perfect_film_in_r²SCAN": {"C_Q_MHz": 3.77, "η": 0.56}, "C_Q_MHz": {"r²SCAN": 3.56, "LAK": -3.4, "HSE06": 3.72}, "η": {"r²SCAN": 1.0, "LAK": 0.94, "HSE06": 0.96}}, {"nucleus": "¹¹⁵In of atom 15", "is": "a metal with a share of the trapped electrons", "neighbours": "O at 2.22, 2.23, 2.27, 2.43 and 2.58 Å; nearest metal Ga at 2.88 Å", "from_the_defect_Å": 1.66, "in_the_perfect_film": "O at 2.15, 2.17, 2.19, 2.19, 2.23 and 2.30 Å; nearest metal Ga at 3.10 Å", "moved_from_there_Å": 0.55, "s_electrons_gained_in_r²SCAN": 0.11, "in_the_perfect_film_in_r²SCAN": {"C_Q_MHz": 136, "η": 0.06}, "C_Q_MHz": {"r²SCAN": 96, "LAK": 101, "HSE06": 105}, "η": {"r²SCAN": 0.6, "LAK": 0.82, "HSE06": 0.69}}, {"nucleus": "⁷¹Ga of atom 56", "is": "a metal with a share of the trapped electrons", "neighbours": "O at 1.85, 1.88 and 1.98 Å; nearest metal In at 2.88 Å", "from_the_defect_Å": 1.82, "in_the_perfect_film": "O at 1.83, 1.84, 1.86 and 1.95 Å; nearest metal Zn at 2.87 Å", "moved_from_there_Å": 0.2, "s_electrons_gained_in_r²SCAN": 0.1, "in_the_perfect_film_in_r²SCAN": {"C_Q_MHz": 23.9, "η": 0.71}, "C_Q_MHz": {"r²SCAN": 23.8, "LAK": 24.6, "HSE06": 24.7}, "η": {"r²SCAN": 0.75, "LAK": 0.81, "HSE06": 0.78}}], "other_atoms_within_4_Å": {"columns": "the atom (and its neighbours), its distance from the defect in Å, C_Q in MHz in the perfect film in r²SCAN, the same here in r²SCAN, LAK and HSE06, and η here in r²SCAN", "rows": ["Ga 50 (4 O, was 5 O) 2.57 3.2 28.8 28.8 29.7 0.25", "O 147 (In2Ga2) 2.59 3.31 -3.26 -3.18 -3.29 0.55", "O 74 (In3Ga) 2.93 -1.63 1.95 -1.84 2.06 1.00", "O 75 (InGa2) 3.02 5.43 5.75 5.42 5.93 0.15", "Ga 36 (4 O) 3.14 20.7 17.2 17.2 17.7 0.45", "O 131 (In2Ga) 3.16 4.15 4.01 3.70 4.21 0.58", "O 151 (In2Ga2) 3.16 -2.58 -2.23 -2.10 -2.35 0.53", "O 171 (In2Ga) 3.25 4.80 4.76 4.40 5.03 0.56", "O 118 (GaZn2) 3.36 -4.38 -4.68 -4.49 -4.77 0.61", "O 80 (InGa2Zn) 3.46 -2.71 -2.14 -2.03 -2.20 0.79", "O 97 (In2Ga2) 3.59 3.07 2.32 2.22 2.41 0.69", "O 93 (InGa2) 3.68 5.34 5.16 4.79 5.40 0.31", "O 99 (InGa2) 3.82 6.14 6.02 5.64 6.23 0.11", "In 27 (5 O, was 6 O) 3.83 -133 -140 -139 -148 0.79", "In 19 (6 O) 3.87 199 164 162 171 0.91", "O 170 (InGa2, was In2Ga2) 3.88 -3.09 3.97 3.67 4.14 0.07", "In 11 (6 O) 3.97 -160 -131 -130 -137 0.89", "O 120 (In3Ga) 3.97 -2.14 -2.01 -1.94 -2.07 0.40"]}, "run_times": ["r²SCAN ground state, with core levels and field gradients, in VASP, 2 runs (173 to 174 atoms): 559 to 703 s each on 16 vCPUs (Intel Xeon).", "LAK ground state, with core levels and field gradients, in VASP (173 atoms): 779 s on 16 vCPUs (Intel Xeon).", "HSE06 ground state, with core levels and field gradients, in VASP (173 atoms): 2,716 s on 16 vCPUs (AMD EPYC)."]}